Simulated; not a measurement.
{"formula": "Ba5Bi2O2", "space_group": "P4/mmm", "property": "band gap under pressure", "method": {"name": "r²SCAN+rVV10, from cells of slightly less and more volume with the shape and atoms relaxed, at 0 K", "program": "dft", "known_error": "In our tests of r²SCAN on nine mostly stiff crystals without moments, the gap's dE/d ln V was on average 1.0 eV from the measured one and its dE/dP 7 meV per GPa, though a soft crystal's error per GPa can be many times that."}, "notes": ["The remaining notes are on the crystal's structure and ground state.", "Without spin–orbit coupling, the gap in r²SCAN+rVV10 of a compound of Pb, Bi or Po can be far wider than the real one, as it is in PbTe and Bi₂Te₃.", "With spin–orbit coupling a gap in r²SCAN+rVV10 is usually too narrow, so it needn't be nearer the real one than the gap without."], "caution": "Some of these results are doubtful; see the notes after them.", "values": {"gap_slope_with_pressure_meV_per_GPa": -22.3, "gap_slope_with_log_volume_eV": 0.9, "least_direct_gap_slope_with_log_volume_eV": 0.9, "hydrostatic_bulk_modulus_GPa": 40.3}, "structure": {"cell": {"a": 5.361, "c": 10.604}, "sites": [["Ba", "1a", 0, 0, 0], ["Ba", "4i", 0, 0.5, 0.28], ["Bi", "1c", 0.5, 0.5, 0], ["Bi", "1d", 0.5, 0.5, 0.5], ["O", "2g", 0, 0, 0.2409]], "relaxed_in": "r²SCAN+rVV10", "starting_structure": "a calculated one from the Alexandria database"}, "ground_state": {"method": "r²SCAN+rVV10", "program": "dft", "energy_above_hull_meV_per_atom": 42, "band_gap_eV": 0.48, "band_gap_with_spin_orbit_eV": 0.0, "magnetic_order": "none"}, "notes_on_the_results": {"notes": ["With 2% less and more volume (steps of 0.02 in ln V), and the shape and atoms relaxed, the pressure changes by +0.84 and −0.77 GPa, which is a bulk modulus of 40.3 GPa. Each 1% of volume changes a by 0.31% and c by 0.37%.", "The r²SCAN+rVV10 gap changes by −18 meV when squeezed and by +18 meV when stretched, so dE/d ln V is 0.90 eV and dE/dP is −22.3 meV per GPa.", "The gap stays direct, so the least direct gap has nearly the same slope.", "A slope of under 1 eV in the volume is within the method's error, so even its sign is unsure.", "Spin–orbit coupling closes the gap in r²SCAN+rVV10, so these values, which leave it out, may be far off."]}, "run_times": {"this_property": ["r²SCAN+rVV10 relaxation in a fixed cell, 5 runs (9 atoms, 128 k-points): from 6 s (1 step) to 13 s (4 steps) on 16 vCPUs (AMD EPYC), summing to 50 s.", "r²SCAN+rVV10 single point with band energies, 3 runs (9 atoms, bands at 15 k-points): from 10 s (72 k-points) to 10 s (64 k-points) on 4 vCPUs (AMD EPYC), summing to 30 s.", "Together these used 15 vCPU-minutes."]}}